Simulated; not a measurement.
{"formula": "ZrSe", "space_group": "P-6m2", "property": "surface energy and work function", "of": {"face": "(0 0 0 1)", "termination": "half a plane of Se, with Zr at 1.81 Å beneath it as cut"}, "method": {"name": "r²SCAN on a slab", "program": "dft", "known_error": "In our r²SCAN tests, work functions were 0.2 eV too low on average and up to 0.7 (37 faces of 16 crystals), and five elements' mean surface energies within 21% of measurement; compounds' are untested."}, "notes": ["The surface stress is rough: in our test on one face of a metal, it went from 0.8 to 1.9 N/m with the mesh and the thickness.", "The cut leaves half of one plane on each side, and a face that ends in a whole plane can have very different values.", "The cut breaks 27.0 Zr–Se (2.75 Å) and 9.0 Zr–Zr (3.63 Å) bonds per nm², for the two new faces together.", "The slab is bare and stoichiometric. A learned potential (PET-OMat) chose its cut and starting positions, from which r²SCAN relaxed it. A reconstruction may have been missed, and no other thickness was tried."], "structure": {"cell": {"a": 3.579, "c": 3.627}, "sites": [["Zr", "1a", 0, 0, 0], ["Se", "1d", "1/3", "2/3", 0.5]], "relaxed_in": "r²SCAN", "starting_structure": "a calculated one from the Materials Project", "slab": {"atoms": 16, "thickness_A": 14.5, "surface_cell": {"a": 3.58, "b": 6.2, "gamma": 90.0}}}, "values": {"surface_energy_J_per_m2": 1.58, "work_function_eV": 4.85, "tensile_surface_stress_averaged_over_directions_N_per_m": 2.1, "outer_atoms_move_out_from_slab_middle_A": {"Se": -0.06}}, "ground_state": {"method": "r²SCAN", "program": "dft", "energy_above_hull_meV_per_atom": 0, "magnetic_order": "none"}, "run_times": {"this_property": ["The learned potential PET-OMat, first guess at the structure, which DFT may not use (2 atoms): 9 s on 4 vCPUs (Intel Xeon).", "The learned potential PET-OMat, screening and relaxations of candidate slabs, 3 runs (at most 112 atoms): from 19 s (1 face) to 53 s (12 faces) on 16 vCPUs, summing to 97 s.", "r²SCAN relaxation in a fixed cell (10 atoms, 110 k-points, cell with vacuum, 6 steps): 32 s on 4 vCPUs (Intel Xeon 6975P-C).", "r²SCAN single point, 3 runs: from 34 s (2 atoms, 5,040 k-points) to 54 s (2 atoms, 7,168 k-points) on 4 vCPUs, summing to 2.3 min.", "r²SCAN relaxation in a fixed cell (16 atoms, 66 k-points, cell with vacuum, 5 steps): 1.9 min on 4 vCPUs (Intel Xeon Platinum 8375C).", "r²SCAN relaxation in a fixed cell (14 atoms, 121 k-points, cell with vacuum, 7 steps): 5 s on one H100 GPU.", "r²SCAN single point, 3 runs: from 43 s (4 atoms, 2,592 k-points) to 84 s (14 atoms, 256 k-points, cell with vacuum) on 4 vCPUs (Intel Xeon), summing to 3.2 min.", "Together these used 58 vCPU-minutes and 5 s of an H100.", "These runs were for 3 cuts of its faces together."]}}